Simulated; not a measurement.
{"formula": "GaSb", "space_group": "F-43m", "property": "dielectric response", "method": {"name": "r²SCAN perturbation theory for the field, and r²SCAN+rVV10 finite displacements for the vibrations, at 0 K", "program": "dft", "known_error": "In our tests against measurements, in r²SCAN, electronic permittivities of main-group and closed-shell compounds were typically 4% too high (65 crystals), and static ones under 20 were 4% off (85, mostly measured at room temperature)."}, "notes": ["In our tests on crystals that have gaps under 1.5 eV and no Pb or Bi, the electronic permittivity was up to 40% off.", "The indices and the reflectance, at normal incidence, hold well below the gap and above the vibrations, and the polarisability is by Clausius and Mossotti's relation.", "The listed frequencies are harmonic, at Γ and transverse, with each degenerate set given once. Stability away from Γ wasn't calculated.", "The static permittivity is for a cell that keeps its shape, so it leaves out any part from a piezoelectric strain.", "The values leave out spin–orbit coupling.", "The remaining notes are on the crystal's structure and ground state.", "Without spin–orbit coupling, a narrow gap in r²SCAN+rVV10 of a compound of Sb, Te, Hg or Tl can be too wide as well as too narrow.", "With spin–orbit coupling a gap in r²SCAN+rVV10 is usually too narrow, so it needn't be nearer the real one than the gap without."], "values": {"static_permittivity": 16.3, "electronic_permittivity": 15.2, "ionic_permittivity": 1.09, "refractive_index": 3.9, "principal_refractive_indices": [3.895, 3.895, 3.895], "birefringence": 0.0, "reflectance_below_the_gap": 0.35, "electronic_polarisability_Å3_per_formula_unit": 11.2, "static_permittivity_tensor": [[16.3, 0, 0], [0, 16.3, 0], [0, 0, 16.3]], "electronic_permittivity_tensor": [[15.2, 0, 0], [0, 15.2, 0], [0, 0, 15.2]], "born_charges_e": [{"site": "Ga", "mean": 1.7}, {"site": "Sb", "mean": -1.7}], "infrared_active_frequencies_cm-1": [227], "permittivity_that_each_adds": [1.09], "other_optical_frequencies_cm-1": [], "highest_polar_longitudinal_frequency_cm-1": 235}, "measured": ["The measured highest Raman-active phonon that isn't an LO mode is 226 cm⁻¹, by Raman scattering, on a bulk sample (quoted by arXiv:cond-mat/0204031, 2002).", "The measured static permittivity is 15.69 (quoted by Young and Frederikse, Journal of Physical and Chemical Reference Data, 1973).", "The measured electronic permittivity is 14.44, at 300 K (quoted by Skelton et al., arXiv:2005.00277, 2020).", "A measured frequency includes anharmonicity, which a harmonic one leaves out, and a mode that the measurement doesn't see can lie higher.", "A static permittivity can change greatly with temperature where a phonon is soft.", "Measured: electronic permittivity 14.44 (300 K, reflectance and oscillator fit).", "Measured: electronic permittivity 13.69 (square of refractive index, optical refractive index).", "Measured: electronic permittivity 14.44 (cubic, 298 K).", "Measured: highest zone-centre phonon 225.6 cm⁻¹ (zinc blende, Raman scattering).", "Measured: refractive index 3.9.", "Measured: refractive index 3.84 (at 10000 nm).", "Measured: refractive index 3.8 (at 2200 nm).", "Measured: static permittivity 15.7 (zincblende, 298 K).", "Measured: static permittivity 15.7 (cubic).", "Measured: zone-centre LO phonon 240 cm⁻¹ (cubic).", "Measured: zone-centre LO phonon 240.3 cm⁻¹.", "Measured: zone-centre LO phonon 240 cm⁻¹ (300 K)."], "structure": {"cell": {"a": 6.104}, "sites": [["Ga", "4a", 0, 0, 0], ["Sb", "4c", 0.25, 0.25, 0.25]], "relaxed_in": "r²SCAN+rVV10", "starting_structure": "a calculated one from the Materials Project"}, "ground_state": {"method": "r²SCAN+rVV10", "program": "dft", "energy_above_hull_meV_per_atom": 0, "magnetic_order": "none"}, "notes_on_the_results": {"notes": ["The ions' part of the static permittivity comes from the vibration at 227 cm⁻¹, whose kinetic energy is 64% Ga and 36% Sb."]}, "run_times": {"this_property": ["r²SCAN+rVV10 finite-difference Γ-point phonons with their ground state (2 atoms, 9×9×9 k-mesh): 76 s on 4 vCPUs (Intel Xeon).", "r²SCAN DFPT permittivity and Born charges with their ground state (2 atoms, 9×9×9 k-mesh, 12×12×12 k-mesh for the field's response in a reduced basis): 2.2 min on 4 vCPUs (Intel Xeon).", "Together these used 14 vCPU-minutes."]}}